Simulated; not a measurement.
{"formula": "SrSnSb2", "space_group": "I4/mcm", "property": "Mössbauer parameters", "of": {"nucleus": "119Sn"}, "method": {"name": "r²SCAN+rVV10", "program": "dft", "known_error": "In our tests its isomer shifts missed 27 measured ones by 0.12 mm/s on average, and its splittings were typically a quarter off, and too large for tin(II)."}, "notes": ["The parameters are for atoms at rest. Velocities are for the γ ray of 23.87 keV. The splitting has the sign of eQVzz, for the excited level's tabulated quadrupole moment Q of −132 mb (Stone, IAEA, INDC(NDS)-0833, 2021).", "The isomer shift is against CaSnO₃ or SnO₂, from the density at the nucleus by a straight line that is fitted to the measured shifts of 27 sites. How well it ranks similar crystals hasn't been tested.", "Spin–orbit coupling is left out, which can move the gradients at and beside Sn and Sb. In our tests it moved some heavy elements' by next to nothing, and Bi's in Bi₂Se₃ by over half."], "structure": {"cell": {"a": 8.248, "c": 7.297}, "sites": [["Sr", "4a", 0, 0, 0.25], ["Sn", "4b", 0, 0.5, 0.25], ["Sb", "8h", 0.1907, 0.6907, 0]], "relaxed_in": "r²SCAN+rVV10", "starting_structure": "a calculated one from the Alexandria database"}, "values": {"sites": {"Sn": {"isomer_shift_mm_per_s": 2.12, "quadrupole_splitting_mm_per_s": -0.03, "Vzz_1e21_V_per_m2": 0.4, "asymmetry": 0, "Vzz_axis": "along c"}}}, "ground_state": {"method": "r²SCAN+rVV10", "program": "dft", "energy_above_hull_meV_per_atom": 20, "magnetic_order": "none"}, "notes_on_the_results": {"notes": ["By Löwdin's projections, Sn's valence shell holds 1.43 s and 2.34 p electrons, of which the p orbital along the axis of Vzz holds 0.76 electrons, and the two across it 0.79 each on average. These counts move charge from anions to cations, so they compare only between sites with like neighbours, and to about 0.03 electron. In our tests an imbalance of under 0.2 electron followed the gradient poorly. In a few test crystals an s electron was worth about +3.6 mm/s of shift, and a p electron −0.4."]}, "run_times": {"this_property": ["r²SCAN+rVV10 single point with electric field gradients, 2 runs (8 atoms): 9 s (768 k-points) and 11 s (12×12×12 k-mesh) on 16 vCPUs (AMD EPYC).", "r²SCAN+rVV10 single point (8 atoms, 7×7×7 k-mesh): 24 s on 4 vCPUs (AMD EPYC).", "Together these used 6.9 vCPU-minutes."]}}